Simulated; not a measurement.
{"formula": "NaC2O3N2H3", "space_group": "P2_1/m", "property": "orbital make-up of the electronic states", "method": {"name": "r²SCAN, with Löwdin's projections of the states", "program": "our DFT code", "known_error": "In our tests on 61 crystals, our DFT code and VASP agreed within 0.05 eV on a centre and 1 point on a share nine times in ten, but another choice of orbitals often changes a share by 10 to 60% of itself, and typically moves a centre by 0.1 eV, or by 0.3 for an early metal's d and 0.7 for a metal's p."}, "notes": ["Our DFT code projects the states on free atoms' orbitals, made orthogonal by Löwdin's method, and our own script averages over energy, so counts and shares are approximate.", "A shell's centre is the mean energy of the middle 80% of its filled states, over all its element's atoms, and its marks are the means around their 10% and 90% points. Its count includes its share of the bonds, so a formally empty shell has one too.", "Energies are from the valence-band top, and states are counted down to −12 eV. A shell may have gaps between its marks, so its centre is a mean and needn't be a level. Weight in a distant band can pull a mark far out, and the centre too.", "The shares of the highest filled and the lowest empty state are means over any states that are degenerate with them. Those within 0.3 eV can differ, since a flatter band nearby can outweigh that state.", "The rest of the states lies in shells that aren't named, such as most elements' outer s, or in no orbital, as between the atoms. Most metals' empty p shells aren't projected on, so their neighbours' counts and shares take in part of that weight.", "The remaining notes are on the crystal's structure and ground state.", "The gap in r²SCAN is typically 20 to 30% too narrow, by our tests."], "caution": "Some of these results are doubtful; see the notes after them.", "values": {"filled_shells": {"C 2p": {"electrons_per_atom": 2.8, "centre_eV": -5.87, "lower_mark_eV": -10.7, "upper_mark_eV": -1.3}, "O 2p": {"electrons_per_atom": 4.6, "centre_eV": -4.26, "lower_mark_eV": -9.0, "upper_mark_eV": -1.4}, "N 2p": {"electrons_per_atom": 2.7, "centre_eV": -6.05, "lower_mark_eV": -9.1, "upper_mark_eV": -1.2}, "H 1s": {"electrons_per_atom": 0.6, "centre_eV": -7.28, "lower_mark_eV": -10.8, "upper_mark_eV": -4.9}}, "shares_within_0.3_eV_of_the_valence_band_top_percent": {"O 2p": 47, "C 2p": 28, "N 2p": 24, "the rest": 2}, "shares_within_0.3_eV_of_the_conduction_band_bottom_percent": {"N 2p": 47, "O 2p": 25, "C 2p": 23, "the rest": 5}, "shares_of_the_highest_filled_state_percent": {"O 2p": 49, "C 2p": 28, "N 2p": 22, "the rest": 1}, "shares_of_the_lowest_empty_state_percent": {"N 2p": 50, "O 2p": 23, "C 2p": 22, "the rest": 5}}, "structure": {"cell": {"a": 4.983, "b": 6.316, "c": 7.29, "beta": 107.07}, "sites": [["Na", "2a", 0, 0, 0], ["C", "2e", 0.2262, 0.25, 0.44], ["C", "2e", 0.4515, 0.25, 0.6116], ["O", "2e", 0.1673, 0.25, 0.809], ["O", "2e", 0.5348, 0.25, 0.2719], ["O", "2e", 0.6276, 0.25, 0.935], ["N", "2e", 0.2541, 0.25, 0.2685], ["N", "2e", 0.4093, 0.25, 0.7826], ["H", "2e", 0.011, 0.25, 0.4447], ["H", "2e", 0.5339, 0.25, 0.1355], ["H", "2e", 0.6684, 0.25, 0.6138]], "relaxed_in": "r²SCAN", "starting_structure": "a measured one from the Crystallography Open Database"}, "ground_state": {"method": "r²SCAN", "program": "our DFT code", "energy_above_hull_meV_per_atom": 579, "magnetic_order": "none"}, "notes_on_the_results": {"notes": ["What a shell has below the lowest energy that is counted, as in the 2s bands of N, O and F, is left out, so its count can be short. That limit may run through a band here, so the marks and centres of C 2p and H 1s may depend on it."]}, "run_times": {"this_property": ["Our DFT code, r²SCAN single point with density of states (22 atoms, 96 k-points, 864-point k-mesh for the density of states): 26 s on 16 vCPUs (AMD EPYC)."]}}